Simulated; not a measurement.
{"material": "amorphous Ge₃₄As₂₁Se₄₅", "family": "selector and phase-change alloys", "design": {"base": "Se", "second": "Ge", "second_percent": 34, "third": "As", "third_percent": 21, "fourth": null, "fourth_percent": 0}, "nominal_atomic_percent": {"As": 21.0, "Ge": 34.0, "Se": 45.0}, "method": "One cell of this glass, which learned potentials quenched from the melt and DFT then relaxed. One cell's values scatter about the glass's. The melts were cooled under a load, which was chosen to bring six trial glasses near their measured densities. So fast a quench leaves more disorder than a real glass has, and the composition may really crystallise or unmix. VASP then calculated the cells in r²SCAN+rVV10 at one k-point, without spin. A cell counts as relaxed if no force is over 0.15 eV/Å. A learned potential proposes how the ions follow a strain or a field, and directions in which it slides are pinned. That can leave one cell's modulus a fifth too high. The moduli are Voigt's averages, an upper bound. Neighbours are counted within 0.4 Å of the sum of their covalent radii but not across four-membered rings, and their means are over the atoms. The mean bond length averages each kind of bond's median. The formation energy is from the elements' crystals and molecules, whose runs had their own cutoff and k-meshes, with no correction. The electrons' responses are plain r²SCAN's. The spectrum is of independent electrons on a finer mesh, with the empty bands raised by HSE06's shift. Tauc's line is fitted where α is 100,000 to 400,000 per cm. The index is at 1550 nm, from that spectrum alone. The index leaves out the defects' absorption, below the Tauc gap or under 0.25 eV in r²SCAN. A nearly gapless cell's index can be a fifth from the others'.", "check_against_measurements": {"summary": "Against measurements on chalcogenide films and glasses, this method's mean error, and its root-mean-square error in a change, were: density 3% low and 4% (32 cases, and 1 with no value); Young's modulus 14% low and 20% (32 cases); index 7% high and 11% (18 cases); dielectric constant κ 4% high and 24% (8 cases, and 2 with no value); Tauc gap 22% low and 29% (27 cases). Over amorphous materials of all sorts, they were 1% high and 2% for 50 bond lengths, and 1% high and 13% for 53 coordination numbers. Between like materials the Tauc gap did no better than predicting no change. There were too few cases to judge dielectric constant κ. No formation energy or thermal conductivity was compared.", "properties": {"density": {"bar": "met", "least_change_taken_as_resolved": "10%"}, "Young's modulus": {"bar": "missed, with an error in a change of 20%, against a bar of 13% and 44% for predicting no change", "least_change_taken_as_resolved": "22%"}, "refractive index": {"bar": "missed, with an error in a change of 11%, against a bar of 3.5% and 22% for predicting no change", "least_change_taken_as_resolved": "13%"}, "mean bond length": {"bar": "missed, with an error in a change of 2.7% among films, against a bar of 2% and 22% for predicting no change", "least_change_taken_as_resolved": "4%"}, "mean coordination number": {"bar": "missed, with an error in a change of 13% (15% among films), against a bar of 10% and 69% for predicting no change", "least_change_taken_as_resolved": "17%"}}, "failed": {"Tauc gap, between like materials": "an error in a change of 29%, against a bar of 9% and 24% for predicting no change"}}, "atoms_in_the_cell": {"As": 22, "Ge": 35, "Se": 46}, "density_g_per_cm3": 4.573, "youngs_modulus_gpa": 24.247, "mean_coordination": 2.874, "mean_bond_length_angstrom": 2.437, "formation_energy_ev_per_atom": -0.101, "static_dielectric_constant": 13.429, "refractive_index": 3.073, "tauc_gap_ev": 1.128, "bulk_modulus_gpa": 19.174, "shear_modulus_gpa": 9.403, "electronic_dielectric_constant": 8.866, "hse06_gap_between_levels_at_gamma_ev": 1.238, "failures": [], "structure_from_the_learned_potential": {"cubic_cell_side_angstrom": 14.182, "positions_angstrom": {"As": [[3.045, 0.176, 13.628], [14.109, 0.936, 3.808], [12.404, 4.723, 11.754], [12.69, 11.683, 1.766], [4.206, 6.42, 1.086], [10.502, 12.187, 4.582], [10.388, 6.0, 10.972], [11.025, 14.109, 6.086], [2.849, 8.361, 2.011], [10.541, 7.438, 13.034], [9.541, 5.844, 0.489], [5.95, 12.293, 7.283], [4.138, 4.637, 2.829], [11.958, 1.439, 2.708], [12.726, 6.315, 13.631], [7.763, 13.653, 4.303], [7.47, 14.124, 6.695], [5.399, 13.728, 3.458], [2.266, 5.119, 4.28], [11.652, 4.631, 0.919], [10.841, 2.017, 4.794], [13.453, 13.926, 5.916]], "Ge": [[3.433, 10.72, 12.834], [0.426, 5.498, 2.627], [0.322, 13.284, 2.165], [2.644, 7.506, 4.322], [14.123, 6.034, 10.547], [3.571, 12.229, 0.654], [6.008, 3.287, 8.755], [9.029, 1.047, 0.221], [4.532, 8.331, 10.716], [12.865, 11.303, 9.857], [6.018, 1.925, 6.621], [9.462, 7.01, 6.018], [11.024, 13.337, 2.489], [5.988, 6.238, 5.987], [6.808, 6.089, 0.923], [7.397, 2.91, 11.615], [9.175, 11.127, 10.564], [12.089, 8.6, 3.669], [0.107, 12.108, 12.913], [2.493, 4.731, 7.796], [4.639, 12.08, 5.184], [1.322, 7.125, 7.402], [0.659, 8.407, 11.007], [13.857, 1.77, 7.284], [10.779, 13.799, 11.617], [3.02, 0.19, 7.218], [8.351, 8.65, 3.077], [2.87, 3.579, 1.048], [12.342, 4.563, 7.465], [8.762, 4.915, 12.497], [7.937, 8.91, 12.851], [9.66, 14.137, 9.236], [8.54, 1.784, 3.965], [5.113, 9.891, 3.987], [1.53, 9.152, 8.825]], "Se": [[2.079, 12.056, 11.423], [13.174, 6.698, 8.37], [4.284, 8.262, 5.885], [7.362, 0.811, 12.757], [0.582, 8.127, 5.329], [5.612, 10.309, 11.943], [12.252, 5.483, 3.138], [3.968, 1.503, 1.193], [12.299, 2.657, 8.907], [10.742, 11.609, 8.76], [1.518, 1.267, 8.695], [10.229, 11.643, 12.618], [8.688, 6.4, 3.844], [8.398, 8.955, 10.373], [1.925, 4.822, 10.233], [3.866, 1.809, 5.66], [2.496, 8.452, 12.613], [0.686, 0.234, 0.015], [5.087, 2.918, 10.923], [12.866, 9.622, 11.586], [11.15, 1.318, 13.333], [3.264, 5.115, 13.468], [8.455, 2.785, 1.762], [5.751, 12.167, 1.597], [13.975, 3.776, 5.944], [7.603, 7.47, 7.367], [7.696, 12.852, 10.038], [6.645, 8.49, 1.458], [11.037, 8.711, 5.973], [7.448, 10.13, 4.693], [0.501, 3.531, 1.265], [2.145, 11.78, 2.489], [5.01, 5.491, 8.287], [10.303, 9.374, 2.019], [7.168, 3.38, 5.118], [10.097, 4.857, 6.929], [8.982, 13.132, 1.297], [3.697, 9.965, 9.078], [12.801, 11.183, 4.163], [13.219, 13.435, 11.014], [0.129, 10.947, 8.05], [8.331, 2.961, 9.392], [2.377, 12.551, 5.866], [6.902, 6.537, 12.561], [0.648, 7.605, 1.477], [4.643, 13.682, 8.77]]}}, "structure_relaxed_by_dft": {"cubic_cell_side_angstrom": 14.162, "positions_angstrom": {"As": [[3.059, 0.226, 13.649], [14.044, 0.914, 3.802], [12.505, 4.893, 11.884], [12.62, 11.674, 1.765], [4.324, 6.453, 1.099], [10.483, 12.195, 4.636], [10.509, 6.109, 10.996], [10.984, 14.134, 6.138], [3.001, 8.394, 2.091], [10.514, 7.581, 13.01], [9.593, 5.938, 0.437], [6.023, 12.146, 7.227], [4.212, 4.658, 2.847], [11.896, 1.438, 2.717], [12.709, 6.532, 13.728], [7.73, 13.597, 4.175], [7.482, 14.027, 6.587], [5.353, 13.582, 3.398], [2.328, 5.114, 4.294], [11.679, 4.798, 1.015], [10.783, 2.035, 4.797], [13.398, 13.851, 5.899]], "Ge": [[3.358, 10.824, 12.71], [0.503, 5.559, 2.663], [0.282, 13.288, 2.112], [2.707, 7.494, 4.383], [0.04, 6.08, 10.559], [3.52, 12.176, 0.617], [5.772, 3.006, 8.771], [8.889, 1.075, 0.186], [4.706, 8.507, 10.747], [12.79, 11.3, 9.793], [5.988, 1.808, 6.594], [9.491, 6.844, 6.04], [10.952, 13.32, 2.514], [5.986, 6.09, 6.03], [6.918, 6.003, 0.696], [6.588, 3.014, 12.003], [9.17, 11.298, 10.374], [12.247, 8.474, 3.628], [14.12, 12.266, 12.823], [2.494, 4.667, 7.839], [4.687, 11.915, 5.143], [1.424, 7.121, 7.447], [0.67, 8.469, 11.005], [13.862, 1.693, 7.296], [10.614, 14.046, 11.47], [3.031, 0.034, 7.116], [8.446, 8.48, 3.087], [2.875, 3.62, 1.068], [12.402, 4.515, 7.502], [8.947, 4.697, 12.424], [8.114, 8.944, 12.791], [9.193, 0.553, 9.175], [8.486, 1.78, 3.924], [5.199, 9.716, 3.943], [1.58, 9.194, 8.841]], "Se": [[1.971, 12.18, 11.351], [13.226, 6.689, 8.366], [4.355, 8.162, 5.965], [7.162, 0.727, 12.832], [0.641, 8.14, 5.378], [5.592, 10.521, 12.008], [12.308, 5.644, 3.281], [3.896, 1.519, 1.324], [12.442, 2.668, 9.005], [10.776, 11.401, 8.585], [1.608, 1.212, 8.617], [10.155, 11.848, 12.454], [8.708, 6.217, 3.881], [8.314, 9.114, 10.313], [2.002, 4.828, 10.289], [3.879, 1.61, 5.512], [2.556, 8.512, 12.561], [0.677, 0.343, 14.153], [4.478, 2.303, 10.569], [12.856, 9.697, 11.594], [11.055, 1.392, 13.349], [3.261, 5.178, 13.479], [8.445, 2.834, 1.752], [5.683, 11.932, 1.563], [13.916, 3.676, 5.883], [7.64, 7.263, 7.433], [7.596, 12.994, 9.94], [6.765, 8.359, 1.443], [11.085, 8.536, 5.883], [7.532, 10.008, 4.658], [0.513, 3.568, 1.316], [2.055, 11.743, 2.427], [4.986, 5.316, 8.334], [10.414, 9.175, 2.014], [7.13, 3.342, 5.154], [10.121, 4.783, 7.138], [8.937, 13.138, 1.281], [3.736, 10.049, 9.064], [12.797, 11.244, 4.171], [13.083, 13.522, 10.843], [0.188, 10.993, 8.055], [7.981, 2.963, 9.784], [2.394, 12.337, 5.802], [7.132, 6.591, 12.398], [0.819, 7.608, 1.431], [4.691, 13.567, 8.663]]}}, "run_times": ["melt and quench on a learned NEP in LAMMPS, and an anneal on PET-MAD-S 1.6, 6 runs (97 to 103 atoms): 803 to 1,323 s each on 4 vCPUs (AMD EPYC, Intel Xeon).", "r²SCAN+rVV10 relaxation in VASP, 6 runs (97 to 103 atoms): 557 to 1,378 s each on 16 vCPUs (AMD EPYC, Intel Xeon).", "r²SCAN response to a field in VASP, 4 runs (97 to 103 atoms): 1,178 to 2,532 s each on 16 vCPUs (AMD EPYC, Intel Xeon).", "r²SCAN+rVV10 force constants in VASP, 4 runs (97 to 103 atoms): 598 to 1,073 s each on 16 vCPUs (AMD EPYC, Intel Xeon).", "r²SCAN+rVV10 elastic constants in VASP, 6 runs (97 to 103 atoms): 471 to 1,046 s each on 16 vCPUs (AMD EPYC, Intel Xeon).", "HSE06 levels in VASP, 4 runs (97 to 103 atoms): 141 to 247 s each on 16 vCPUs (AMD EPYC, Intel Xeon).", "r²SCAN optical spectrum in VASP, 4 runs (97 to 103 atoms): 384 to 885 s each on 16 vCPUs (AMD EPYC, Intel Xeon)."]}